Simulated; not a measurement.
{"formula": "Rb2LiVI6", "space_group": "C2/m", "property": "effective masses", "method": {"name": "r²SCAN+U+rVV10 without spin–orbit coupling or phonons, as the bare bands' conductivity masses, averaged over each edge's carriers at 300 K", "program": "The DFT code and BoltzTraP2 26.3.1"}, "notes": ["A carrier's mass is the harmonic mean over directions.", "The distance to the next band is the least at one k-point, among the states within 0.1 eV of the edge.", "Spin–orbit coupling on its heavy atoms can change the masses markedly.", "The moments are held in their order, which a real crystal may have lost at 300 K. Another order, even of nearly the same energy, can halve or double a heavy mass.", "Values are capped at 50 mₑ. A heavier mass is only rough, and the interpolation's noise can make it far too light.", "These masses can depend strongly on the U, and with the same U two codes differed by a quarter in one of our tests. Real carriers in such a crystal may hop as small polarons, which are left out.", "The remaining notes are on the crystal's structure and ground state.", "In our tests on five chlorides and bromides, the gap in r²SCAN with a U was up to 1.5 eV too narrow.", "With spin–orbit coupling a gap in r²SCAN+U+rVV10 is usually too narrow, so it needn't be nearer the real one than the gap without.", "r²SCAN+U+rVV10 can choose the wrong magnetic order, or give one to a crystal that really has none."], "caution": "Some of these results are doubtful; see the notes after them.", "structure": {"cell": {"a": 13.736, "b": 8.005, "c": 8.257, "beta": 125.86}, "sites": [["Rb", "4i", 0.2514, 0, 0.7513], ["Li", "2a", 0, 0, 0], ["V", "2d", 0, 0.5, 0.5], ["I", "4i", 0.255, 0, 0.1895], ["I", "8j", 0.0357, 0.2553, 0.2994]], "relaxed_in": "r²SCAN+U+rVV10 (U = 1 eV on V)", "starting_structure": "a calculated one from the Alexandria database"}, "values": {"electron_mass_mₑ": 4.6, "electron_masses_by_direction_mₑ": {"along b": 2.8, "along a": 3.5, "normal to the ab plane": "over 50"}, "electron_density_of_states_mass_mₑ": 3.5, "effective_density_of_conduction_states_at_300_K_per_cm3": 1.6e+20, "distance_to_the_next_conduction_band_of_its_spin_eV": 0.92, "hole_mass_mₑ": 1.1, "hole_masses_by_direction_mₑ": {"along b": 0.6, "along c": 1.1, "normal to the bc plane": "over 50"}, "hole_density_of_states_mass_mₑ": 3.1, "effective_density_of_valence_states_at_300_K_per_cm3": 1.3e+20, "distance_to_the_next_valence_band_of_its_spin_eV": 0.03}, "ground_state": {"method": "r²SCAN+U+rVV10", "program": "dft", "energy_above_hull_meV_per_atom": 36, "magnetic_order": "antiferromagnetic", "kind_of_order_is_decided_in_this_method": false}, "notes_on_the_results": {"notes": ["Electrons: 2.75 mₑ along b, 3.53 along a and 180 normal to the ab plane, with a harmonic mean of 4.60. Their density-of-states mass, with all bands and valleys, is 3.50 mₑ. At the edge's own wavevector, the next band of its spin lies 1.25 eV higher. Among the states within 0.1 eV of the edge, that vertical distance falls to about 0.92 eV.", "Holes: 0.60 mₑ along b, 1.09 along c and 56 normal to the bc plane, with a harmonic mean of 1.15. Their density-of-states mass, with all bands and valleys, is 3.05 mₑ. At the edge's own wavevector, the next band of its spin lies 0.10 eV lower. Among the states within 0.1 eV of the edge, that vertical distance falls to about 0.03 eV.", "The gap of these bands, 0.83 eV, is well under HSE06's, 1.71, but HSE06 can overstate the gaps of such compounds, so either may be the nearer.", "The magnetic cell is twice as large as the crystal's primitive cell. That folds the bands, so the next band can be the same one, brought from another wavevector.", "The remaining notes are on the crystal's structure and ground state.", "The magnetic order is undecided, since the lowest states are too close to rank with confidence. The spins lie 7.9 Å or more apart and hardly couple, so they would be paramagnetic at all but the lowest temperatures.", "The ground state's band edges weren't searched for again with spin–orbit coupling, so its gap with that may be too wide."], "on_the_method": {"known_error": "We have no test on magnets or on bands as narrow as its electrons', whose masses depend strongly on the functional and the U, and whose real carriers often hop as small polarons."}}, "run_times": {"this_property": ["r²SCAN+U+rVV10 single point with band energies, 7 runs (20 atoms, 60 k-points, spin-polarised): from 33 s (bands at 23 k-points) to 4.8 min (bands at 320 k-points) on 16 vCPUs, summing to 16 min.", "BoltzTraP2, band interpolation and Boltzmann transport (20 atoms, 26 bands, 539 irreducible k-points): 24 s on 4 vCPUs (AMD EPYC).", "Together these used 4.2 vCPU-hours."]}}